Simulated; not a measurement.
{"formula": "Cu5ZnSi", "space_group": "Cmcm", "property": "optical response and colour of a metal", "method": {"name": "r²SCAN", "program": "dft", "known_error": "In our tests on 21 metals, its reflectance near 633 nm missed the measured one by 4 percentage points in the median, but by 19 to 28 in copper, TiN and AuAl₂, and in an earlier test by 38 in VN."}, "notes": ["The spectrum is that of independent particles, without local fields or spin–orbit coupling. The free electrons' damping isn't calculated, but taken as 0.1 eV. The transitions between bands are smeared by 0.1 eV, and their lifetimes, which would smooth peaks and dips, are left out.", "A reflectance is a flat surface's at normal incidence, and the colour is that of its mirror reflection in daylight. They and ε are means over polarisations. The film is free-standing and has that mean ε, and the sunlight is AM1.5G. The sphere is far smaller than the wavelength, and a value for a range is a mean over photon energy.", "r²SCAN puts the filled d bands of Cu too high, so any transitions from them begin too low, in a true metal by some tenths of an eV.", "The lowest plasmon is taken as the first energy at which ε₁ rises through zero with an ε₂ under 2, or under 5 if that zero is sharp. The strongest peak of energy loss can lie far higher. Over 8 eV ε₁ often grazes zero, so the plasmon can be many eV wide, and another zero could have counted. Its energy hasn't been tested against measurement."], "values": {"unscreened_plasma_energy_of_free_electrons_eV": 5.94, "least_unscreened_plasma_energy_over_polarisations_eV": 5.13, "polarisation_of_plasmon_and_onset": "along a", "lowest_plasmon_eV": 14.9, "interband_onset_eV": null, "reflectance_percent": {"450 nm": 60, "550 nm": 65, "633 nm": 65, "650 nm": 65}, "permittivity_at_633_nm": {"ε1": -9.6, "ε2": 23}, "interband_ε2": {"0.5 eV": 43, "0.75 eV": 30, "1 eV": 46, "1.25 eV": 37, "1.5 eV": 26, "2 eV": 22, "3 eV": 10, "5 eV": 6.5}, "plasmonic_quality_−ε1/ε2_at_633_nm": 0.42, "colour_CIELAB": {"L*": 84, "a*": -1, "b*": 4, "C*": 4}, "sunlight_absorbed_by_an_opaque_piece_percent": 32, "daylight_through_a_10_nm_film_percent": 22, "width_of_hyperbolic_range_eV": 0.0, "absorption_of_a_small_sphere_in_water_um2_per_um3": {"400 to 700 nm": 17, "700 to 1350 nm": 4.2}, "mean_interband_ε2_from_800_to_2500_nm": 36}, "structure": {"cell": {"a": 6.602, "b": 5.424, "c": 9.652}, "sites": [["Cu", "4c", 0, 0.0689, 0.25], ["Cu", "16h", 0.2057, 0.3494, 0.111], ["Zn", "4c", 0, 0.6345, 0.25], ["Si", "4a", 0, 0, 0]], "relaxed_in": "r²SCAN", "starting_structure": "a calculated one from the Alexandria database"}, "ground_state": {"method": "r²SCAN", "program": "dft", "energy_above_hull_meV_per_atom": 62, "magnetic_order": "none"}, "notes_on_the_results": {"notes": ["The free electrons' plasma energy is 5.94 eV (6.5 along a, 6.1 along b and 5.1 along c). The plasmon is given for light polarised along a, where the crystal conducts best. With the transitions between bands, the lowest plasmon lies at 14.90 eV, where that polarisation's ε₁ rises through zero and ε₂, with the free electrons' part, is 1.2.", "Up to 8 eV, the mean ε₂ of the transitions between bands has a local peak of 47 at 1.0 eV. For light polarised along a, the ε₂ of the transitions between bands is already over 1 at 0.3 eV, the lowest energy that is looked at, so no onset is given. A clear window, in which it stays under 1 just above the plasmon, is looked for only where the plasmon lies under 5 eV.", "At 633 nm, depending on the polarisation, it reflects 63% along a, 61% along b and 70% along c, a contrast of 9 points.", "The absorption of a small sphere of it in water has no strong, clear peak between 0.5 and 5 eV, but rises to 77 μm² per μm³ by 5 eV. The sphere's plasmon needs ε₁ near −3.5 and a small ε₂.", "From 0.79 eV to 1.03 eV, ε₁ is negative for one polarisation and positive for another. But to count as hyperbolic it has to be larger in size than ε₂ in both, and no such range is 0.05 eV wide. Within that stretch it comes nearest at 0.88 eV, where ε is −32 + 38i along a, −19 + 32i along b and 12 + 57i along c."]}, "run_times": {"this_property": ["r²SCAN single point with independent-particle optics (14 atoms, 400 k-points, 100-point k-mesh for the optics, 170 bands, k·p interpolation between the k-points): 5.2 min on 4 vCPUs (Intel Xeon)."]}}